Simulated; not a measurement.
{"formula": "La2PdAuGe2", "space_group": "P-6m2", "property": "Bader charges", "method": {"name": "r²SCAN, with Bader's analysis of the density", "program": "our DFT code", "known_error": "In our tests on over 100 crystals, our DFT code's and VASP's mean charges of an element differed by 0.01 e in the median, and by about 0.3 e at most, in perchlorates, where our DFT code's match a calculation with all the electrons."}, "notes": ["Sites are numbered by element in the order of the structure's list, and are given only where an element's atoms differ by 0.05 e or more.", "A Bader charge is not an oxidation state: in a salt it's usually smaller, and in an alloy it also counts how the atoms share the space.", "Our own script averages the atoms' charges, and gives any maximum of the density on a bond between two like atoms of a non-metal or metalloid to those atoms.", "Electrons between the atoms, as in an electride, count as an atom's unless the density has a maximum there.", "The values leave out spin–orbit coupling."], "structure": {"cell": {"a": 4.399, "c": 8.474}, "sites": [["La", "2g", 0, 0, 0.2417], ["Pd", "1c", "1/3", "2/3", 0], ["Au", "1f", "2/3", "1/3", 0.5], ["Ge", "1d", "1/3", "2/3", 0.5], ["Ge", "1e", "2/3", "1/3", 0]], "relaxed_in": "r²SCAN", "starting_structure": "a calculated one from the Open Quantum Materials Database"}, "values": {"mean_charges_e": {"La": 1.65, "Pd": -0.91, "Au": -1.06, "Ge": -0.66}, "charges_of_unlike_sites_e": {"Ge1": -0.53, "Ge2": -0.79}, "mean_basin_volumes_Å3": {"La": 22.4, "Pd": 23.5, "Au": 26.7, "Ge": 23.5}}, "ground_state": {"method": "r²SCAN", "program": "our DFT code", "energy_above_hull_meV_per_atom": 7, "magnetic_order": "none"}, "run_times": {"this_property": ["Our DFT code, r²SCAN single point with Bader charges (6 atoms, 726 k-points): 21 s on 4 vCPUs (AMD EPYC)."]}}